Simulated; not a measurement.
{"fragment": "MeCp", "formula": "C6H7", "abbreviations": {"MeCp": "methylcyclopentadienyl, C6H7"}, "face": "Ir(111)", "about": "Part of a network of reactions for the thermal atomic layer deposition of Ir on itself. The slab was cut from the crystal at rev-vdW-DF2's lattice (a = 3.859 Å), and is 11.1 Å thick, with its lowest 67% of atoms held. In rev-vdW-DF2's tests of this slab with Cl, CO and an adatom, a finer k-mesh than the energies' moved an energy of adsorption by up to 0.02 eV (1.0%), a wider cell (where the site was the same) by 0.05 eV (2.3%), and more held layers by 0.06 eV (2.9%), where the percentages are of those energies' mean size.", "method": "Plane-wave PAW DFT. rev-vdW-DF2 made the structures and vibrations, from starts that learned potentials proposed, and r²SCAN+rVV10, optB88-vdW and RPBE are single points on those structures. optB88-vdW is close kin to rev-vdW-DF2, so their agreement shows little, and RPBE has no dispersion, so it binds large fragments too weakly. A star marks what is adsorbed. Each fragment is alone in its cell on a clean face, where a film that grows is crowded and rough. Energies are electronic, with no zero-point energy unless they say so. The slab is Ir96, with its lowest 64 atoms held, in a cell of 1.03 nm² by 27.5 Å, with a dipole correction. Its k-mesh is 2×2 shifted for structures and 3×3 shifted for energies, which are extrapolated from a Gaussian smearing of 0.2 eV. Each energy had a search for lower electronic states. rev-vdW-DF2's also tested for a magnet, and the other methods have spin only where it found one. Free molecules and solids were relaxed in rev-vdW-DF2 too, in cells and meshes of their own, and each method has one cutoff for them and the slab. Atoms count as bonded within 1.22 times the sum of their covalent radii plus 0.1 Å, and hollows of different stacking aren't told apart. Wavenumbers are with the slab held still, so by the reduced mass the stretch of a bond to one of its atoms is too low, by up to about half where that atom is much the lighter.", "search": "The learned potential PET-MAD relaxed 64 starts, which were made by docking it at random sites. It then tried 32 changes to the lowest. Another learned potential relaxed 96 more starts. DFT relaxed 3 of the proposed structures.", "known_errors": ["Against 9 binding energies of H, O and small molecules on Ru, Rh and Ir, derived from measurements, the mean absolute error was 0.33 eV (29% of the mean size) in rev-vdW-DF2, 0.49 (43%) in r²SCAN+rVV10, 0.33 (29%) in optB88-vdW and 0.29 (25%) in RPBE. In rev-vdW-DF2, all of them were too strong. RPBE's error is mostly that of NH₃ and two alkanes, which it binds too weakly or not at all. In rev-vdW-DF2, 7 differences between them of over 0.2 eV (0.61 on average) were 25% off, and 100% had the right sign. So rev-vdW-DF2 missed our pass mark (0.2 eV and 25%, with differences under 50% off and 85% right in sign). Trends between faces are barely tested. No measured case had a halogen, a precursor or a large ligand, or was on Mo or a compound.", "A random 75 early fragments were searched again, about three times as hard and from another seed. In rev-vdW-DF2 that found a state over 0.1 eV lower (3% of a mean formation energy) in 6 of them, by at most 0.8 eV. The larger ones among them had had about 50 to 65 starts on PET-MAD, where later ones have 112."], "first_starts_that_became_something_else_on_PET-MAD": {"cyclo[C(CH3)CCHCHCH]* + H*": 4, "cyclo[C(CH3)CHCCHCH]* + H*": 4, "CH3CCHCHCHC* + H*": 1, "CHCHC(CH3)CHC* + H*": 1}, "formation_energy_eV": {"reaction": "6 CH4(g) → (MeCp)* + 8.5 H2(g)", "rev-vdW-DF2": 4.09, "r²SCAN+rVV10": 4.54, "optB88-vdW": 4.22, "RPBE": 6.44, "range": "2.35 eV, 49% of their mean size (0.45 eV without RPBE)", "signs": "agree"}, "in_rev-vdW-DF2": {"bonded": "C to 1 Ir (×5)", "bonds_to_the_slab_Å": {"C5–Ir(s)": [2.23], "C6–Ir(s)": [2.19], "C8–Ir(s)": [2.18], "C10–Ir(s)": [2.21], "C12–Ir(s)": [2.14]}, "own_bonds_Å": {"C1–C5": 1.5, "C5–C6": 1.44, "C6–C8": 1.49, "C8–C10": 1.44, "C5–C12": 1.5, "C10–C12": 1.49}, "bader_charge_e": -0.06, "bader_charges_e": {"C1": 0.03, "C5": -0.06, "C6": -0.09, "C8": -0.08, "C10": -0.08, "C12": -0.09}, "work_function_eV": {"clean": 5.75, "with_it": 4.53}, "d_band_centre_of_the_bonded_atoms_when_clean_eV": -2.13, "largest_move_of_a_slab_atom_Å": 0.21, "wavenumbers_cm-1": "110 140 152 206 262 322 348 388 421 579 605 637 750 818 836 853 888 916 927 952 975 1000 1038 1129 1196 1242 1286 1321 1356 1381 1409 1420 2892 2937 3009 3015 3077 3083 3095", "structure_Å": "C1 0.00 0.00 2.99; H2 -0.24 -1.07 2.92; H3 -0.02 0.30 4.06; H4 1.03 0.14 2.63; C5 -0.99 0.84 2.24; C6 -2.41 0.58 2.23; H7 -2.85 -0.31 2.68; C8 -3.13 1.88 2.22; H9 -4.12 1.99 2.66; C10 -2.14 2.93 2.18; H11 -2.31 3.94 2.56; C12 -0.78 2.33 2.11; H13 0.01 2.78 2.73; Ir(s) -1.64 0.22 0.21; Ir(s) -3.06 2.65 0.18; Ir(s) -0.26 2.63 0.06"}, "run_times": ["a search for a fragment's poses with the learned potential PET-MAD (109 atoms): 291 s on 16 vCPUs (AMD EPYC).", "relaxations with a learned potential, and not DFT (109 atoms): 13 s on one shared H100.", "rev-vdW-DF2 relaxation of a slab, 4 runs (96 to 109 atoms): 58 to 114 s each on 16 vCPUs (AMD EPYC).", "rev-vdW-DF2 single point on a slab, with a search for lower electronic states, 3 runs (96 to 109 atoms): 30 to 496 s each on 16 vCPUs (AMD EPYC).", "r²SCAN+rVV10 single point on a slab, with a search for lower electronic states, 2 runs (96 to 109 atoms): 206 to 225 s each on 16 vCPUs (AMD EPYC).", "optB88-vdW single point on a slab, with a search for lower electronic states, 2 runs (96 to 109 atoms): 52 to 69 s each on 16 vCPUs (AMD EPYC).", "RPBE single point on a slab, with a search for lower electronic states, 2 runs (96 to 109 atoms): 39 to 63 s each on 16 vCPUs (AMD EPYC).", "rev-vdW-DF2 force constants of an adsorbate by finite differences in the DFT code, 3 runs (109 atoms): 426 to 591 s each on 16 vCPUs (AMD EPYC)."]}